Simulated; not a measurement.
{"formula": "EuYSi2O7", "space_group": "C2", "property": "orbital make-up of the electronic states", "method": {"name": "r²SCAN, with Löwdin's projections of the states", "program": "our DFT code", "known_error": "In our tests on 61 crystals, our DFT code and VASP agreed within 0.05 eV on a centre and 1 point on a share nine times in ten, but another choice of orbitals often changes a share by 10 to 60% of itself, and typically moves a centre by 0.1 eV, or by 0.3 for an early metal's d and 0.7 for a metal's p."}, "notes": ["Our DFT code projects the states on free atoms' orbitals, made orthogonal by Löwdin's method, and our own script averages over energy, so counts and shares are approximate.", "A shell's centre is the mean energy of the middle 80% of its filled states, over all its element's atoms, and its marks are the means around their 10% and 90% points. Its count includes its share of the bonds, so a formally empty shell has one too.", "What a shell has below the lowest energy that is counted, as in the 2s bands of N, O and F, is left out, so its count can be short.", "Energies are from the valence-band top, and states are counted down to −12 eV. A shell may have gaps between its marks, so its centre is a mean and needn't be a level. Weight in a distant band can pull a mark far out, and the centre too.", "The shares of the highest filled and the lowest empty state are means over any states that are degenerate with them. Those within 0.3 eV can differ, since a flatter band nearby can outweigh that state.", "The rest of the states lies in shells that aren't named, such as most elements' outer s, or in no orbital, as between the atoms. Most metals' empty p shells aren't projected on, so their neighbours' counts and shares take in part of that weight.", "The d shells of Eu and Y are wide enough to take in part of the neighbours' states, so their weight in the filled states can be too high.", "These states are calculated without spin–orbit coupling, which would split Eu 4f.", "The remaining notes are on the crystal's structure and ground state.", "r²SCAN puts Eu's filled 4f levels too high, which narrows the gap of a compound of divalent Eu or closes it, and its volume can be 5% too small. It also binds trivalent Eu too weakly, by about 0.6 eV for each Eu atom beyond its usual error, in our test against measurement.", "Beside the open 4f shell of trivalent Ce, Eu or Yb, the gap in r²SCAN usually opens at the 4f levels, and was 4 to 8 times too narrow in our tests on five oxides.", "r²SCAN can choose the wrong magnetic order, or give one to a crystal that really has none."], "caution": "The crystal's structure or ground state is in some doubt; see the notes after the results.", "structure": {"cell": {"a": 6.958, "b": 9.121, "c": 4.717, "beta": 101.81}, "sites": [["Eu", "2a", 0, 0, 0], ["Y", "2a", 0, 0.6129, 0], ["Si", "4c", 0.2153, 0.3034, 0.4125], ["O", "2b", 0, 0.2898, 0.5], ["O", "4c", 0.1229, 0.8044, 0.286], ["O", "4c", 0.226, 0.4528, 0.2265], ["O", "4c", 0.242, 0.1588, 0.2204]], "relaxed_in": "r²SCAN", "starting_structure": "a calculated one from the Alexandria database"}, "values": {"filled_shells": {"Eu 5d": {"electrons_per_atom": 1.1, "centre_eV": -2.99, "lower_mark_eV": -5.0, "upper_mark_eV": -1.1}, "Eu 4f": {"electrons_per_atom": 6.2, "centre_eV": -0.85, "lower_mark_eV": -1.8, "upper_mark_eV": -0.2}, "Y 4d": {"electrons_per_atom": 1.1, "centre_eV": -2.98, "lower_mark_eV": -5.0, "upper_mark_eV": -1.1}, "Si 3p": {"electrons_per_atom": 0.9, "centre_eV": -4.16, "lower_mark_eV": -6.2, "upper_mark_eV": -2.4}, "O 2p": {"electrons_per_atom": 5.0, "centre_eV": -2.49, "lower_mark_eV": -5.2, "upper_mark_eV": -0.7}}, "shares_within_0.3_eV_of_the_valence_band_top_percent": {"Eu 4f": 68, "O 2p": 29, "the rest": 2}, "shares_within_0.3_eV_of_the_conduction_band_bottom_percent": {"Eu 4f": 87, "O 2p": 11, "the rest": 2}, "shares_of_the_highest_filled_state_percent": {"Eu 4f": 58, "O 2p": 40, "the rest": 2}, "shares_of_the_lowest_empty_state_percent": {"Eu 4f": 92, "O 2p": 6, "the rest": 2}, "other_spins_edge_below_the_valence_band_top_eV": 0.38, "other_spins_edge_above_the_conduction_band_bottom_eV": 3.85, "top_and_bottom_have_opposite_spins": false}, "ground_state": {"method": "r²SCAN", "program": "our DFT code", "energy_above_hull_meV_per_atom": 10, "magnetic_order": "ferromagnetic", "kind_of_order_is_decided_in_this_method": false}, "notes_on_the_results": {"notes": ["The remaining notes are on the crystal's structure and ground state.", "Its Eu has a moment of about 6 μB, which marks it as trivalent, or nearly so. The real trivalent ion has no moment in its ground state, since its orbital moment, which is left out here, cancels its spin. r²SCAN also puts its one empty majority-spin 4f level at or just above the Fermi level, which closes any real gap or makes it far too narrow.", "The magnetic order is undecided, since the lowest states are too close to rank with confidence.", "The gap depends on the order: in r²SCAN and on the same k-points, another state, with opposed spins and no net moment, has a gap that is 0.05 eV wider."]}, "run_times": {"this_property": ["Our DFT code, r²SCAN single point with density of states (11 atoms, 252 k-points, 1,200-point k-mesh for the density of states, spin-polarised): 95 s on 16 vCPUs (Intel Xeon)."]}}